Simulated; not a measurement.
{"formula": "Sc6Ni2Si", "space_group": "Immm", "property": "magnetic ground state among collinear orders", "method": {"name": "r²SCAN", "program": "dft", "known_error": "On metals of V to Ni other than oxides and halides in our tests, it told rightly whether a magnet has a net moment or is an antiferromagnet in 82 of 96, made strong magnets' net moments 14% too large on average, and gave moments to 13 of 22 that have no magnetic order. Its competing phases and elements may have used any of our builds. Put on one zero, their energies agreed within 0.13 meV per atom in nine of ten, but about one magnetic run in fifty ended in another state."}, "values": {"magnetic_order": "none", "kind_of_order_is_decided_in_this_method": true, "net_moment_μB_per_formula_unit": 0.0}, "structure": {"cell": {"a": 8.644, "b": 8.71, "c": 9.239}, "sites": [["Sc", "8l", 0, 0.3012, 0.233], ["Sc", "8m", 0.1991, 0, 0.1723], ["Sc", "8n", 0.2868, 0.3182, 0], ["Ni", "4g", 0, 0.1531, 0], ["Ni", "4i", 0, 0, 0.3705], ["Si", "2b", 0, 0.5, 0.5], ["Si", "2d", 0.5, 0, 0.5]], "relaxed_in": "r²SCAN", "starting_structure": "a calculated one from the Alexandria database"}, "ground_state": {"method": "r²SCAN", "program": "dft", "energy_above_hull_meV_per_atom": 39}, "notes_on_the_results": {"notes": ["No lower state came from starting with parallel or opposed spins."]}}